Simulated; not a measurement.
{"formula": "C8H10Cd2N4O10S", "space_group": "P-1", "property": "orbital make-up of the electronic states", "method": {"name": "r²SCAN+rVV10, with Löwdin's projections of the states", "program": "our DFT code", "known_error": "In our tests on 61 crystals, our DFT code and VASP agreed within 0.05 eV on a centre and 1 point on a share nine times in ten, but another choice of orbitals often changes a share by 10 to 60% of itself, and typically moves a centre by 0.1 eV, or by 0.3 for an early metal's d and 0.7 for a metal's p."}, "notes": ["Our DFT code projects the states on free atoms' orbitals, made orthogonal by Löwdin's method, and our own script averages over energy, so counts and shares are approximate.", "A shell's centre is the mean energy of the middle 80% of its filled states, over all its element's atoms, and its marks are the means around their 10% and 90% points. Its count includes its share of the bonds, so a formally empty shell has one too.", "In our tests against measurement (in arXiv:1505.05245 and arXiv:2007.11150), r²SCAN put the d states of Zn and Cd 1.6 to 3.2 eV too high.", "Energies are from the valence-band top, and states are counted down to −12 eV, or −17 for Cd 4d. A shell may have gaps between its marks, so its centre is a mean and needn't be a level. Weight in a distant band can pull a mark far out, and the centre too.", "The shares of the highest filled and the lowest empty state are means over any states that are degenerate with them. Those within 0.3 eV can differ, since a flatter band nearby can outweigh that state.", "The rest of the states lies in shells that aren't named, such as most elements' outer s, or in no orbital, as between the atoms. Most metals' empty p shells aren't projected on, so their neighbours' counts and shares take in part of that weight.", "The remaining notes are on the crystal's structure and ground state.", "The gap in r²SCAN+rVV10 is typically 20 to 30% too narrow, by our tests."], "caution": "Some of these results are doubtful; see the notes after them.", "structure": {"cell": {"a": 6.296, "b": 7.497, "c": 17.023, "alpha": 86.6, "beta": 89.14, "gamma": 66.17}, "sites": [["Cd", "2i", 0.1579, -0.0282, 0.1913], ["Cd", "2i", 0.3118, 0.1079, 0.6773], ["C", "2i", 0.0857, 0.787, 0.4436], ["C", "2i", 0.1164, 0.2157, 0.0161], ["C", "2i", 0.1896, 0.2396, 0.4862], ["C", "2i", 0.1833, 0.6968, 0.5147], ["C", "2i", 0.1928, 0.8353, 0.3726], ["C", "2i", 0.3916, 0.9606, 0.8563], ["C", "2i", 0.435, 0.1388, 0.0813], ["C", "2i", 0.4461, 0.2512, 0.016], ["O", "2i", 0.0426, 0.458, 0.8347], ["O", "2i", 0.0636, 0.8906, 0.3109], ["O", "2i", 0.1026, 0.2536, 0.2552], ["O", "2i", 0.1059, 0.4362, 0.6936], ["O", "2i", 0.1989, 0.9509, 0.8617], ["O", "2i", 0.3041, 0.6621, 0.1468], ["O", "2i", 0.3103, 0.5787, 0.7726], ["O", "2i", 0.398, 0.8181, 0.3768], ["O", "2i", 0.4523, 0.0537, 0.8009], ["O", "2i", 0.5022, 0.7702, 0.6725], ["N", "2i", 0.0069, 0.6813, 0.5578], ["N", "2i", 0.1474, 0.1746, 0.5556], ["N", "2i", 0.2271, 0.1192, 0.0803], ["N", "2i", 0.2436, 0.2983, 0.9758], ["H", "2i", 0.0272, 0.605, 0.6115], ["H", "2i", 0.0505, 0.7728, 1.0039], ["H", "2i", 0.1904, 0.6041, 0.1569], ["H", "2i", 0.195, 0.3729, 0.9217], ["H", "2i", 0.3556, 0.2312, 0.4652], ["H", "2i", 0.3578, 0.6432, 0.5377], ["H", "2i", 0.3508, 0.2562, 0.3], ["H", "2i", 0.4481, 0.575, 0.1744], ["H", "2i", 0.4221, 0.7028, 0.0061], ["H", "2i", 0.4248, 0.7023, 0.7054], ["S", "2i", 0.0921, 0.5533, 0.7627]], "relaxed_in": "r²SCAN+rVV10", "starting_structure": "a measured one from the Crystallography Open Database"}, "values": {"filled_shells": {"Cd 4d": {"electrons_per_atom": 10.0, "centre_eV": -5.99, "lower_mark_eV": -7.1, "upper_mark_eV": -4.1}, "C 2p": {"electrons_per_atom": 2.4, "centre_eV": -5.1, "lower_mark_eV": -9.9, "upper_mark_eV": -0.2}, "O 2p": {"electrons_per_atom": 4.9, "centre_eV": -3.26, "lower_mark_eV": -7.4, "upper_mark_eV": -0.6}, "N 2p": {"electrons_per_atom": 3.7, "centre_eV": -4.82, "lower_mark_eV": -10.0, "upper_mark_eV": -1.4}, "H 1s": {"electrons_per_atom": 0.5, "centre_eV": -7.03, "lower_mark_eV": -10.0, "upper_mark_eV": -4.7}, "S 3p": {"electrons_per_atom": 1.2, "centre_eV": -6.19, "lower_mark_eV": -7.6, "upper_mark_eV": -3.9}}, "shares_within_0.3_eV_of_the_valence_band_top_percent": {"C 2p": 79, "O 2p": 14, "N 2p": 6, "the rest": 1}, "shares_within_0.3_eV_of_the_conduction_band_bottom_percent": {"C 2p": 59, "O 2p": 22, "N 2p": 11, "H 1s": 1, "the rest": 7}, "shares_of_the_highest_filled_state_percent": {"C 2p": 83, "O 2p": 12, "N 2p": 5, "the rest": 1}, "shares_of_the_lowest_empty_state_percent": {"C 2p": 61, "O 2p": 22, "N 2p": 7, "H 1s": 1, "the rest": 9}}, "ground_state": {"method": "r²SCAN+rVV10", "program": "our DFT code", "energy_above_hull_meV_per_atom": 131, "magnetic_order": "none"}, "notes_on_the_results": {"notes": ["What a shell has below the lowest energy that is counted, as in the 2s bands of N, O and F, is left out, so its count can be short. That limit may run through a band here, so the marks and centres of N 2p and H 1s may depend on it."]}, "run_times": {"this_property": ["Our DFT code, r²SCAN+rVV10 single point with density of states (70 atoms, 60 k-points, 320-point k-mesh for the density of states): 5.7 min on 16 vCPUs (AMD EPYC)."]}}